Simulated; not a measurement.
{"formula": "Ni6IrZn5", "space_group": "Immm", "property": "plasma frequency and Fermi velocity", "method": {"name": "r²SCAN", "program": "The DFT code and BoltzTraP2 26.3.1", "known_error": "In our tests on 28 metals, its plasma frequencies missed the measured ones by 13% in the median and were mostly too high, most of all in the magnets Fe and FeSn, at 1.7 and 2.6 times the measured."}, "notes": ["BoltzTraP2 interpolated the bands from 578 irreducible k-points. The sums over the Fermi surface are at 300 K, without spin–orbit coupling. The plasma frequency is Drude's, unscreened. All electrons are taken to have one mean free path λ, which isn't calculated. Correlations that make electrons heavier are left out."], "structure": {"cell": {"a": 3.757, "b": 6.767, "c": 11.102}, "sites": [["Ni", "4g", 0, 0.2583, 0], ["Ni", "8l", 0, 0.2429, 0.3329], ["Ir", "2b", 0, 0.5, 0.5], ["Zn", "2c", 0.5, 0.5, 0], ["Zn", "4i", 0, 0, 0.1624], ["Zn", "4j", 0.5, 0, 0.3306]], "relaxed_in": "r²SCAN", "starting_structure": "a calculated one from the Alexandria database"}, "values": {"plasma_frequency_eV": 3.15, "rms_fermi_velocity_1e5_m_per_s": 2.64, "resistivity_times_mean_free_path_1e-16_ohm_m2": 14.7, "lowest_plasma_frequency_eV": 2.88, "highest_plasma_frequency_eV": 3.55, "resistivity_times_mean_free_path_along_best_axis_1e-16_ohm_m2": 11.0, "resistivity_times_mean_free_path_along_worst_axis_1e-16_ohm_m2": 18.1}, "ground_state": {"method": "r²SCAN", "program": "dft", "energy_above_hull_meV_per_atom": 40, "magnetic_order": "none"}, "notes_on_the_results": {"notes": ["The plasma frequency is 3.55 eV along a, 2.97 along c and 2.88 along b, with a root mean square of 3.15. On their own k-mesh, these sums have 0.64 states per eV and atom at the Fermi level.", "The resistivity times λ is 11.0 × 10⁻¹⁶ Ω m² along a, 17.1 along c and 18.1 along b, with a harmonic mean of 14.7."]}, "run_times": {"this_property": ["r²SCAN single point with band energies, 5 runs (12 atoms, 324 k-points): from 10 s (bands at 98 k-points) to 38 s (bands at 578 k-points) on 16 vCPUs, summing to 1.7 min.", "BoltzTraP2, band interpolation and Boltzmann transport, 3 runs (12 atoms, 8 bands): from 8 s (98 irreducible k-points) to 10 s (578 irreducible k-points) on 4 vCPUs (AMD EPYC), summing to 26 s.", "Together these used 29 vCPU-minutes."]}}